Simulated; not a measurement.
{"material": "amorphous Zn₅₄Mg₂₇Al₁₉ oxide", "nominal_atomic_percent": {"Al": 9.07, "Mg": 12.89, "O": 52.27, "Zn": 25.78}, "how_its_cells_were_made": "The learned potential PET-MAD-S 1.6 cooled 6 melts of about 100 atoms (starting temperature 3100 to 3800 K) at 68 to 83 K/ps, with its pressure corrected to DFT's, to 45% of their starting temperature, and then to 300 K in a few ps. VASP, in r²SCAN+rVV10 without spin, then relaxed each glass's atoms and volume at 0 K. Springs kept the hot anions from pairing. So fast a quench leaves more disorder than a real glass has, and the composition may really crystallise or unmix.", "cell": "Number 2 of 6. One cell's values scatter about the glass's.", "atoms_in_the_cell": {"Al": 8, "Mg": 13, "O": 51, "Zn": 26}, "structure": {"method": "A learned potential's quench, last relaxed in r²SCAN+rVV10 by our DFT code.", "cubic_cell_side_angstrom": 10.558, "positions_angstrom": {"Al": [[1.21, 3.82, 5.4], [6.0, 9.49, 4.05], [4.76, 7.91, 7.98], [5.19, 6.01, 10.32], [9.59, 0.3, 1.65], [5.04, 5.98, 2.9], [3.93, 10.44, 6.52], [8.57, 0.95, 4.16]], "Mg": [[1.24, 0.67, 4.71], [0.15, 2.91, 2.68], [1.49, 1.66, 7.91], [6.43, 1.87, 8.22], [3.08, 6.41, 5.58], [2.32, 5.54, 2.7], [6.59, 0.86, 1.02], [1.78, 2.38, 0.35], [7.28, 9.88, 9.16], [1.57, 10.18, 1.49], [6.01, 1.33, 5.34], [1.72, 9.2, 7.46], [3.16, 2.86, 3.28]], "O": [[2.24, 0.38, 6.39], [9.27, 10.04, 3.22], [7.53, 2.43, 4.84], [3.15, 9.63, 0.49], [6.33, 8.64, 7.95], [0.31, 10.49, 8.3], [4.65, 2.52, 4.55], [5.29, 3.57, 7.7], [3.89, 6.99, 3.77], [4.57, 9.78, 5.0], [2.15, 3.26, 6.82], [4.25, 4.54, 10.33], [0.24, 2.57, 9.31], [3.51, 1.82, 1.63], [9.92, 5.59, 9.81], [5.46, 6.7, 1.38], [8.36, 7.25, 1.52], [8.09, 0.71, 7.97], [9.81, 7.01, 3.83], [7.2, 10.5, 4.74], [1.98, 8.07, 5.78], [4.09, 4.54, 2.65], [6.75, 5.75, 9.59], [5.84, 0.66, 9.79], [5.04, 1.13, 6.96], [9.42, 4.52, 2.07], [1.46, 6.84, 1.42], [1.46, 2.51, 4.15], [10.0, 3.79, 5.29], [8.96, 1.81, 2.64], [2.29, 10.17, 3.28], [6.36, 2.67, 1.8], [1.54, 3.93, 1.62], [3.7, 9.36, 7.9], [8.09, 3.43, 7.87], [9.86, 0.97, 5.44], [8.39, 0.43, 0.31], [2.89, 1.76, 9.32], [0.55, 1.26, 1.4], [1.97, 5.17, 4.61], [6.77, 7.94, 3.99], [7.56, 6.08, 6.58], [0.24, 5.81, 6.83], [9.35, 8.51, 6.19], [6.53, 5.36, 3.73], [1.37, 8.0, 9.04], [4.21, 7.19, 9.49], [10.48, 9.34, 1.0], [8.67, 8.36, 9.21], [5.84, 9.91, 2.28], [4.67, 6.75, 6.63]], "Zn": [[6.71, 8.13, 1.84], [3.0, 8.68, 4.19], [4.65, 3.32, 1.15], [8.07, 3.32, 1.79], [3.97, 0.01, 2.08], [3.85, 3.34, 8.93], [6.14, 6.66, 5.39], [8.37, 5.9, 3.01], [9.42, 10.29, 6.9], [6.67, 4.88, 7.88], [8.86, 2.55, 6.3], [9.58, 3.95, 8.91], [7.99, 7.82, 7.43], [2.62, 7.78, 10.55], [8.29, 6.72, 10.21], [0.35, 5.21, 0.85], [9.12, 5.22, 6.07], [3.98, 0.12, 9.6], [6.2, 3.45, 3.79], [10.39, 9.08, 9.66], [3.98, 2.88, 6.34], [0.29, 7.22, 5.46], [9.48, 1.17, 9.35], [8.68, 8.6, 4.36], [10.3, 7.74, 2.04], [0.45, 6.51, 8.5]]}}, "density": {"method": "The volume that VASP's r²SCAN+rVV10 gave after the learned potential's quench.", "known_error": "It was 4% from the measured density (root mean square) in 45 oxide glasses and dense films.", "g_per_cm3": 4.3}, "thermal_conductivity": {"method": "Calculated by the harmonic theory of Allen and Feldman, in r²SCAN+rVV10 without spin, by our plane-wave PAW DFT code. That relaxed the cell's atoms again at its volume, to 0.003 eV/Å, and found its force constants by perturbation theory, at 500 eV and Γ. They were interpolated to 4×4×4 wavevectors, with the long-ranged forces of the Born charges. A mode's diffusivity sums its couplings to the others by the heat flux, and we gave that sum's delta function a Gaussian's standard deviation of 1.2 meV, which is four spacings of the lower half of the modes. The modes have Bose–Einstein statistics, and the structure is frozen at every temperature. Anharmonicity, the long free paths of sound waves, any electrons' heat and a film's interfaces are left out.", "known_error": "It usually reads low, and it failed its check on films. For about 55 bulk oxide glasses at room temperature, it gave a median 0.8 of the measured value, and 0.65 to 1.1 for eight in ten. About a quarter of those were measured as diffusivities, which we multiplied by our own heat capacities. For 19 oxide and nitride films the median was 0.8 too, but that range was 0.5 to 1.6, and it predicted the changes between one laboratory's films no better than assuming none. In–Zn and In–Ga–Zn oxides read 0.45 to 0.75, and no oxide of Hf or Zr could be checked. Other temperatures are nearly unchecked, and the cold values can be much lower still, as Si₃N₄'s was at 100 K.", "at_300_k_w_per_m_k": 0.869, "along_x_y_and_z_at_300_k_w_per_m_k": [0.886, 0.86, 0.861], "by_temperature_w_per_m_k": {"100 K": 0.456, "150 K": 0.62, "200 K": 0.735, "250 K": 0.814, "300 K": 0.869, "400 K": 0.936, "500 K": 0.972, "600 K": 0.994}}, "dielectric_response": {"method": "Perturbation theory in r²SCAN+rVV10 by our DFT code, on a shifted 2×2×2 mesh, with the ions' part from the harmonic modes at Γ. One soft mode can dominate that part in a cell.", "known_error": "These weren't themselves checked against measurements. In 356 oxide cells both constants were a median 2% above those of a method in VASP, whose static constant erred by about 25% against measured oxides. That one was 1.6 to 1.8 times too high for five of nine films with much La or Zr, and only 0.4 to 0.6 of the four highest measured constants, those of Nb₂O₅, SrTa₂O₆, LaLuO₃ and a bismuth borate.", "electronic_dielectric_constant": 3.46, "static_dielectric_constant": 10.4, "mean_born_charges_e": {"Al": 2.63, "Mg": 2.0, "O": -1.92, "Zn": 1.97}}, "run_times": ["r²SCAN+rVV10 relaxation, perturbation theory with a field and Allen–Feldman sums in our DFT code (98 atoms): 490 s on 16 vCPUs (AMD EPYC)."]}